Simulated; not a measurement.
{"formula": "NdCo2In", "space_group": "Pmma", "property": "electric field gradients and quadrupole couplings", "method": {"name": "r²SCAN", "program": "our DFT code", "known_error": "In our tests on 74 crystals, none a known magnet or with a U, 83 quadrupole couplings lay typically 10% from the measured ones, but small ones can be far off, and in four salts with nearly degenerate d orbitals Fe's Mössbauer splittings were mostly 1.6 to 3 times too large."}, "notes": ["The gradients are for atoms at rest. Vzz is the tensor's principal value of largest size. A coupling is the size of eQVzz/h, for the isotope's tabulated quadrupole moment Q (Stone, IAEA, INDC(NDS)-0833, 2021). A site's number counts its element's sites in the structure's order.", "Spin–orbit coupling is left out, which can move the gradients at and beside In. In our tests it moved some heavy elements' by next to nothing, and Bi's in Bi₂Se₃ by over half.", "The gradients are those of the magnetic state, whose order, uneven filling of the orbitals or slight distortion can give a site a gradient or an asymmetry that the structure's symmetry forbids. Where it makes a site's atoms differ, the largest is given. An NQR line leaves out the hyperfine field of that order, which would split it.", "In our tests on five metals of lanthanides with 4f in the core, each relaxed in both codes, our DFT code's and VASP's gradients at atoms other than the lanthanide and Pt differed by up to a quarter, and small ones and their asymmetries by more.", "Any hyperfine field from the 4f moments of Nd is left out.", "The remaining notes are on the crystal's structure and ground state.", "Nd is calculated as trivalent, with its 4f electrons held in the core, so their moment and levels are left out. Its PAW file is pslibrary's, regenerated with an added f projector that was set by agreement with VASP.", "r²SCAN puts the magnetic metals Cr, Fe and Co too low in energy beside many of their compounds, so one that has been made can seem unstable, most of all where that element is among its competing phases.", "r²SCAN can give a metal moments that are too large, or that the real one lacks, and can choose the wrong order."], "caution": "Some of these results are doubtful; see the notes after them.", "values": {"sites": {"Nd": {"Vzz_1e21_V_per_m2": null}, "Co1": {"Vzz_1e21_V_per_m2": 6.33, "asymmetry": 0.43, "isotope": "59Co", "quadrupole_coupling_size_MHz": 64.3, "highest_NQR_line_MHz": 13.5}, "Co2": {"Vzz_1e21_V_per_m2": 0.95, "asymmetry": 0.44, "isotope": "59Co", "quadrupole_coupling_size_MHz": 9.64, "highest_NQR_line_MHz": 2.02}, "In": {"Vzz_1e21_V_per_m2": 3.04, "asymmetry": 0.4, "Vzz_axis": "along a", "isotope": "115In", "quadrupole_coupling_size_MHz": 56.8, "highest_NQR_line_MHz": 9.35}}}, "structure": {"cell": {"a": 5.136, "b": 4.026, "c": 7.486}, "sites": [["Nd", "2e", 0.25, 0, 0.2993], ["Co", "2b", 0, 0.5, 0], ["Co", "2e", 0.25, 0, 0.9281], ["In", "2f", 0.25, 0.5, 0.6666]], "relaxed_in": "r²SCAN", "starting_structure": "a calculated one from the Materials Project"}, "ground_state": {"method": "r²SCAN", "program": "our DFT code", "energy_above_hull_meV_per_atom": 72, "magnetic_order_without_4f_moments": "ferromagnetic", "kind_of_order_is_decided_in_this_method": false}, "notes_on_the_results": {"notes": ["In 10²¹ V/m², Vzz comes out as +4.37 (asymmetry 0.19) at Nd. That isn't given as a value, since the 4f electrons are frozen as a round shell, which leaves out their own gradient.", "By Löwdin's projections, In's p orbital along the axis of Vzz holds 0.79 electrons, and the two across it 0.84 each on average. These counts move charge from anions to cations, so they compare only between sites with like neighbours, and to about 0.03 electron. In our tests an imbalance of under 0.2 electron followed the gradient poorly.", "At Co1 and Co2, a coarser mesh of k-points may change the gradient by up to a quarter, or by 0.04 × 10²¹ V/m² where it is small.", "The remaining notes are on the crystal's structure and ground state.", "The magnetic order is undecided, since the lowest states are too close to rank with confidence."]}, "run_times": {"this_property": ["Our DFT code, r²SCAN single point with electric field gradients, 2 runs (8 atoms, spin-polarised): 50 s (1,188 k-points) and 1.7 min (2,574 k-points) on 16 vCPUs (AMD EPYC).", "Our DFT code, r²SCAN single point (8 atoms, 560 k-points, spin-polarised): 70 s on 16 vCPUs (AMD EPYC).", "Together these used 59 vCPU-minutes."]}}